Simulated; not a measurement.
{"formula": "C13H8N3O7Re", "space_group": "P-1", "property": "relaxed structure and formation energy", "method": {"name": "r²SCAN+rVV10", "program": "dft", "known_error": "On molecular and organic crystals with hydrogen in our tests, none with a Hubbard U, it put 14 formation energies 0.1 eV per atom below their measured enthalpies, and made volumes 5% too small, on average. Its competing phases and elements may have used any of our builds. Put on one zero, their energies agreed within 0.13 meV per atom in nine of ten, but about one magnetic run in fifty ended in another state."}, "notes": ["The values with spin–orbit coupling rest on a further run, with no atom moved. All the others leave it out.", "The hull is built from a list of measured and predicted phases of these elements, in the same method. Most of those were relaxed by a learned potential and then loosely by DFT, which in a few left the potential's cell as it was.", "In our tests the cohesive energies of 22 transition metals missed by 0.4 eV per atom on average, and a compound carries its elements' errors in proportion.", "The formation energy leaves out zero-point energy, which matters with so much hydrogen, and in our tests those of compounds rich in N–H bonds lay 0.06 to 0.19 eV per atom below their measured enthalpies.", "The cohesive energy is relative to free atoms, and not to free molecules.", "An organic compound can lie far above the hull and still keep, since its bonds change only over high barriers.", "The groups are judged by their atoms' distances, and leave out bonds to metals.", "A label such as C1 counts that element's sites, in the structure's order.", "The formation energy is relative to hcp Re, graphite, O₂ molecules, N₂ molecules and H₂ molecules.", "Our list of phases has no other structure of this formula, so none was compared."], "caution": "Some of these results are doubtful; see the notes after them.", "values": {"formation_energy_eV_per_atom": -0.466, "energy_above_hull_meV_per_atom": 190, "cohesive_energy_eV_per_atom": 5.5, "band_gap_eV": 1.89, "gap_is_direct": true, "least_direct_gap_eV": 1.89, "density_g_per_cm3": 2.33, "volume_Å3_per_atom": 11.24, "magnetic_order": "none", "formation_energy_with_spin_orbit_eV_per_atom": -0.463, "band_gap_with_spin_orbit_eV": 1.82, "least_direct_gap_with_spin_orbit_eV": 1.82, "covalent_groups_of_non_metals_per_formula_unit": {"C7H4NO4": 1, "C3H4N2": 1, "CO": 3}, "dimensions_of_bonding": 0, "is_polar": false, "nearest_neighbours_Å": {"N–H": 1.02, "O–H": 1.03, "C–H": 1.08, "C–O": 1.15, "C–N": 1.33, "C–C": 1.37, "Re–C": 1.89}, "neighbours": {"Re": "3 C (1 at 1.89, 1 at 1.91 and 1 at 1.92 Å), 1 O at 2.16 Å and 2 N at 2.18 and 2.19 Å [ReC₃ON₂ octahedron, uneven bonds, angles 75 to 98°]", "C1 and C5": "1 H at 1.08 Å and 2 C at 1.38 to 1.39 Å (C–C–C 118 to 119°)", "C2, C6 and C7": "1 H at 1.08 Å, 1 C at 1.37 to 1.39 Å and 1 N at 1.34 to 1.38 Å (C–C–N 106 to 122°)", "C3, C11 and C12": "1 O at 1.15 to 1.16 Å and 1 Re at 1.89 to 1.92 Å (O–C–Re 176 to 177°)", "C4": "1 N at 1.35 Å and 2 C at 1.38 and 1.49 Å", "C8": "3 C (2 at 1.39 and 1 at 1.49 Å)", "C9 and C13": "2 O at 1.22 to 1.31 Å (125° apart) and 1 C at 1.49 Å", "C10": "1 H at 1.08 Å and 2 N at 1.33 and 1.34 Å (N–C–N 110°)", "O1, O3, O4, O5 and O7": "1 C at 1.15 to 1.24 Å", "O2": "1 C at 1.28 Å and 1 Re at 2.16 Å (C–O–Re 118°)", "O6": "1 H at 1.03 Å and 1 C at 1.31 Å", "N1 and N2": "2 C at 1.33 to 1.38 Å (107 to 118° apart) and 1 Re at 2.18 to 2.19 Å", "N3": "1 H at 1.02 Å and 2 C at 1.34 and 1.37 Å (C–N–C 109°)", "H1, H2, H3, H4, H5 and H6": "1 C at 1.08 Å", "H7": "1 N at 1.02 Å, facing 1 O at 1.84 Å (N–H···O 163°)", "H8": "1 O at 1.03 Å, facing 1 O at 1.51 Å (O–H···O 177°)"}, "lowest_mixture_of_other_formulas": [{"formula": "NH4HCO3", "space_group": "Pccn", "share_of_atoms": 0.469, "formation_energy_eV_per_atom": -0.965, "structure_is_from": "the Materials Project"}, {"formula": "C", "share_of_atoms": 0.344}, {"formula": "ReO2", "space_group": "Pbcn", "share_of_atoms": 0.094, "formation_energy_eV_per_atom": -1.69, "structure_is_from": "the Materials Project"}, {"formula": "C3H3O3N3", "space_group": "C2/c", "share_of_atoms": 0.062, "formation_energy_eV_per_atom": -0.711, "structure_is_from": "the Materials Project"}, {"formula": "N2", "space_group": "P4_2/mnm", "share_of_atoms": 0.031, "formation_energy_eV_per_atom": -0.047, "structure_is_from": "the Materials Project"}], "energy_above_that_mixture_meV_per_atom": 190}, "structure": {"cell": {"a": 7.347, "b": 8.299, "c": 12.281, "alpha": 94.41, "beta": 94.02, "gamma": 104.58}, "sites": [["Re", "2i", 0.1239, 0.343, 0.3108], ["C", "2i", 0.0011, 0.7357, 0.0443], ["C", "2i", 0.0306, 0.3284, 0.6698], ["C", "2i", 0.0418, 0.8, 0.6058], ["C", "2i", 0.0689, 0.3137, 0.0639], ["C", "2i", 0.1504, 0.8771, 0.0681], ["C", "2i", 0.1475, 0.9055, 0.8749], ["C", "2i", 0.1928, 0.2778, 0.6852], ["C", "2i", 0.2226, 0.9645, 0.9819], ["C", "2i", 0.2334, 0.4614, 0.095], ["C", "2i", 0.2458, 0.5411, 0.7513], ["C", "2i", 0.2497, 0.4784, 0.4409], ["C", "2i", 0.2901, 0.1989, 0.3261], ["C", "2i", 0.374, 0.1235, 0.0062], ["O", "2i", 0.1465, 0.8929, 0.559], ["O", "2i", 0.2821, 0.4981, 0.1979], ["O", "2i", 0.312, 0.5388, 0.0215], ["O", "2i", 0.3278, 0.568, 0.5157], ["O", "2i", 0.3845, 0.1084, 0.3382], ["O", "2i", 0.4307, 0.1953, 0.9184], ["O", "2i", 0.434, 0.179, 0.1003], ["N", "2i", 0.0038, 0.7689, 0.8519], ["N", "2i", 0.0655, 0.4938, 0.7114], ["N", "2i", 0.3256, 0.4136, 0.7371], ["H", "2i", 0.0639, 0.3368, 0.8926], ["H", "2i", 0.1057, 0.7408, 0.3688], ["H", "2i", 0.2253, 0.1615, 0.661], ["H", "2i", 0.2109, 0.9215, 0.1514], ["H", "2i", 0.2036, 0.9698, 0.8064], ["H", "2i", 0.3221, 0.6625, 0.7902], ["H", "2i", 0.4641, 0.4217, 0.7606], ["H", "2i", 0.4676, 0.6945, 0.0574]], "relaxed_in": "r²SCAN+rVV10", "before_relaxation": {"source": "a measured one from the Crystallography Open Database", "space_group": "P-1", "cell": {"a": 7.5, "b": 8.601, "c": 12.646, "alpha": 95.12, "beta": 94.38, "gamma": 106.36}, "sites": [["Re", "2i", 0.1191, 0.3497, 0.3073], ["C", "2i", 0.001, 0.7391, 0.0409], ["C", "2i", 0.0216, 0.3301, 0.6745], ["C", "2i", 0.0455, 0.7894, 0.6127], ["C", "2i", 0.0662, 0.3157, 0.0656], ["C", "2i", 0.1479, 0.8798, 0.0647], ["C", "2i", 0.149, 0.9018, 0.8774], ["C", "2i", 0.1776, 0.2783, 0.6898], ["C", "2i", 0.222, 0.9654, 0.9823], ["C", "2i", 0.2328, 0.4645, 0.0977], ["C", "2i", 0.242, 0.5368, 0.7524], ["C", "2i", 0.2464, 0.481, 0.4373], ["C", "2i", 0.2771, 0.2106, 0.3224], ["C", "2i", 0.3738, 0.1241, 0.0074], ["O", "2i", 0.1491, 0.8806, 0.5665], ["O", "2i", 0.2835, 0.5011, 0.1988], ["O", "2i", 0.3076, 0.5395, 0.0262], ["O", "2i", 0.3227, 0.5591, 0.5156], ["O", "2i", 0.3694, 0.1216, 0.3361], ["O", "2i", 0.4283, 0.1921, 0.9213], ["O", "2i", 0.4351, 0.18, 0.0987], ["N", "2i", 0.0077, 0.7654, 0.8523], ["N", "2i", 0.0619, 0.492, 0.7144], ["N", "2i", 0.3152, 0.4119, 0.74], ["H", "2i", 0.0534, 0.3196, 0.9037], ["H", "2i", 0.0967, 0.7358, 0.3588], ["H", "2i", 0.1883, 0.1724, 0.6699], ["H", "2i", 0.1979, 0.9178, 0.1367], ["H", "2i", 0.2025, 0.9585, 0.821], ["H", "2i", 0.3097, 0.6436, 0.7842], ["H", "2i", 0.431, 0.4149, 0.7604], ["H", "2i", 0.472, 0.718, 0.064]]}}, "measured": ["Measured at 183 K: a = 7.500 Å, b = 8.601 Å, c = 12.646 Å, α = 95.12°, β = 94.38° and γ = 106.36° (Mundwiler et al., Dalton transactions, 2004; COD 7014034). The relaxed volume is 7.2% smaller. In the measured cell, the relaxed fractional coordinates put every atom but H within 0.19 Å of its measured place, and every H within 0.35 Å. A measured place of H is often rough, above all where it was found with X-rays, which hardly see H and put it too near the atom that it is bonded to."], "notes_on_the_results": {"notes": ["DFT reaches this structure both by itself and after a learned potential has taken the relaxation's first steps. No distortion of lower symmetry was looked for, except any that an order of spins or orbitals brings, so the crystal may be unstable against one.", "Its volume ends 7% smaller than in the measured structure from which it began. The calculation leaves out thermal and zero-point expansion.", "The strongest bonds, judged by their lengths, form separate ReC₁₃O₇N₃H₈ groups, and the shortest contact between those is O–H at 1.51 Å. Between atoms other than H it is O–O at 2.54 Å.", "No moments survive from a start with parallel spins.", "The band gap is direct, at the zone-boundary point k = (0.5, −0.5, 0). The valence bands are as high at the zone-boundary point k = (−0.5, 0.5, 0.5), to within 0.01 eV. Here k is in the reciprocal axes of the conventional cell.", "In our tests on crystals of molecules, so narrow a gap in r²SCAN+rVV10 was typically 25 to 40% narrower than HSE06's."]}, "run_times": {"relaxation_and_ground_state": ["The learned potential PET-MAD, first guess at the structure, which DFT may not use (64 atoms): 57 s on 4 vCPUs (AMD EPYC).", "r²SCAN+rVV10 single point, 3 runs (64 atoms): from 15 s (12 k-points) to 55 s (18 k-points, spin-polarised) on 16 vCPUs (Intel Xeon), summing to 1.7 min.", "r²SCAN+rVV10 relaxation, 4 runs (64 atoms): from 23 s (18 k-points, 2 steps) to 1.8 min (18 k-points, 13 steps) on 16 vCPUs (Intel Xeon), summing to 4.3 min.", "r²SCAN+rVV10 single point with band energies, 3 runs (64 atoms, 18 k-points): from 31 s (bands at 15 k-points) to 87 s (bands at 94 k-points) on 16 vCPUs (Intel Xeon), summing to 2.5 min.", "r²SCAN+rVV10+SOC single point with band energies (64 atoms, 12 k-points, bands at 14 k-points): 24 s on 16 vCPUs (AMD EPYC).", "Together these used 2.5 vCPU-hours."]}}